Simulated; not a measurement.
{"formula": "P2O5", "space_group": "P4_12_12", "property": "spin–orbit splittings at the band edges", "method": {"name": "r²SCAN with spin–orbit coupling", "program": "dft", "known_error": "In our tests on 11 semiconductors with no atom heavier than tellurium, r²SCAN's split-off energies were typically 5% under the measured ones (in Carrier and Wei, arXiv:cond-mat/0403409), while its gaps are usually too narrow, and its spin splittings have had only one test against measurement (Sakano et al., arXiv:1205.3005)."}, "notes": ["The bands, and so the gap, were made self-consistent with spin–orbit coupling, with no atom moved.", "The remaining notes are on the crystal's structure and ground state.", "The gap in r²SCAN is typically 20 to 30% too narrow, by our tests."], "structure": {"cell": {"a": 8.019, "c": 4.352}, "sites": [["P", "4a", 0.0971, 0.0971, 0], ["P", "4a", 0.7165, 0.7165, 0], ["O", "4a", 0.4503, 0.4503, 0], ["O", "8b", 0.0313, 0.7574, 0.6628], ["O", "8b", 0.1608, 0.2577, 0.7625]], "relaxed_in": "r²SCAN", "starting_structure": "a guess, made by putting other elements into another crystal's structure, and relaxing or resizing it with learned potentials"}, "values": {"r²SCAN_gap_without_the_coupling_eV": 5.06, "r²SCAN_gap_with_the_coupling_eV": 5.06, "valence_top_at": "Γ", "conduction_bottom_at": "Γ", "valence_spin_splitting_meV": 0, "valence_spin_splitting_coefficient_α_eV_Å": "under 0.05", "conduction_spin_splitting_meV": 0, "conduction_spin_splitting_coefficient_α_eV_Å": "under 0.05"}, "measured": ["Measured on P2O5 (amorphous): optical gap 8.6 eV (UV absorption edge)."], "ground_state": {"method": "r²SCAN", "program": "dft", "energy_above_hull_meV_per_atom": 28, "magnetic_order": "none"}, "notes_on_the_results": {"notes": ["Without the coupling, neither edge is a threefold level that lies clear of the other bands, so no split-off energy is given.", "Spins at the valence edge: the band's two branches lie within 1 meV of each other. Near Γ they have no splitting that is linear in k, or one with a coefficient under 0.05 eV Å. The fit gives about 0.005, which is too small to be resolved here.", "Spins at the conduction edge: the band's two branches lie within 1 meV of each other. Near Γ they have no splitting that is linear in k, or one with a coefficient under 0.05 eV Å.", "The remaining notes are on the crystal's structure and ground state.", "The crystal's relaxation began in space group P2_12_12_1 with 28 atoms in the primitive cell, and ended within 0.03 Å of the higher symmetry of space group P4_12_12.", "The crystal lies 28 meV per atom above another structure of this formula, a measured one (COD 2003536) in space group Pnma, whose strongest bonds, judged by their lengths, form layers."]}, "run_times": {"this_property": ["r²SCAN+SOC single point with band energies (28 atoms, 32 k-points, with a search for the band edges over many further k-points): 78 s on 16 vCPUs (AMD EPYC)."]}}